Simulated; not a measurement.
{"formula": "CoMn2O6", "space_group": "Cmce", "property": "electric field gradients and quadrupole couplings", "method": {"name": "r²SCAN+U+rVV10 (U = 2.3 eV on Co and 1.7 eV on Mn)", "program": "dft", "known_error": "In our tests on 74 crystals, none a known magnet or with a U, 83 quadrupole couplings lay typically 10% from the measured ones, but small ones can be far off, and in four salts with nearly degenerate d orbitals Fe's Mössbauer splittings were mostly 1.6 to 3 times too large."}, "notes": ["The gradients are for atoms at rest. Vzz is the tensor's principal value of largest size. A coupling is the size of eQVzz/h, for the isotope's tabulated quadrupole moment Q (Stone, IAEA, INDC(NDS)-0833, 2021). A site's number counts its element's sites in the structure's order.", "The gradients are those of the magnetic state, whose order, uneven filling of the orbitals or slight distortion can give a site a gradient or an asymmetry that the structure's symmetry forbids. Where it makes a site's atoms differ, the largest is given. An NQR line leaves out the hyperfine field of that order, which would split it.", "The remaining notes are on the crystal's structure and ground state.", "In our tests on oxides, the gap in r²SCAN with a U missed measured ones by 0.5 eV on average, and was about as often too wide as too narrow.", "r²SCAN+U+rVV10 can choose the wrong magnetic order, or give one to a crystal that really has none."], "caution": "Some of these results are doubtful; see the notes after them.", "structure": {"cell": {"a": 8.548, "b": 4.914, "c": 8.943}, "sites": [["Co", "4a", 0, 0, 0], ["Mn", "8d", 0.3334, 0, 0], ["O", "8f", 0, 0.1693, 0.3946], ["O", "16g", 0.1655, 0.1649, 0.1057]], "relaxed_in": "r²SCAN+U+rVV10 (U = 2.3 eV on Co and 1.7 eV on Mn)", "starting_structure": "a calculated one from the Alexandria database"}, "values": {"sites": {"Co": {"Vzz_1e21_V_per_m2": 12.3, "asymmetry": 0.06, "Vzz_axis": "along c", "isotope": "59Co", "quadrupole_coupling_size_MHz": 125, "highest_NQR_line_MHz": 26.7}, "Mn": {"Vzz_1e21_V_per_m2": 2.28, "asymmetry": 0.02, "isotope": "55Mn", "quadrupole_coupling_size_MHz": 18.2, "highest_NQR_line_MHz": 5.47}, "O1": {"Vzz_1e21_V_per_m2": 3.84, "asymmetry": 0.9, "isotope": "17O", "quadrupole_coupling_size_MHz": 2.38, "highest_NQR_line_MHz": 0.64}, "O2": {"Vzz_1e21_V_per_m2": 3.86, "asymmetry": 0.89, "isotope": "17O", "quadrupole_coupling_size_MHz": 2.39, "highest_NQR_line_MHz": 0.643}}}, "ground_state": {"method": "r²SCAN+U+rVV10", "program": "dft", "energy_above_hull_meV_per_atom": 126, "magnetic_order": "ferromagnetic"}, "notes_on_the_results": {"notes": ["Among the atoms of Co, Vzz lies along 2 different directions.", "By Löwdin's projections, Co's d orbitals hold 7.06 electrons, and dxy + dx²−y² − (dxz + dyz)/2 − dz² is +0.35, with z along the axis of Vzz. These counts move charge from anions to cations, so they compare only between sites with like neighbours, and to about 0.03 electron. A positive imbalance makes Vzz more positive, but uneven p orbitals, which aren't counted, often outweigh it.", "Where the asymmetry is near 1, Vzz's sign and axis say little.", "The remaining notes are on the crystal's structure and ground state.", "Another structure of this formula, one from the Materials Project in space group C2/m, lies 5 meV per atom below the crystal.", "The electrons with a U may settle in several states, and this is the lowest that a search found in this cell."]}, "run_times": {"this_property": ["r²SCAN+U+rVV10 single point with electric field gradients (18 atoms, 256 k-points, spin-polarised): 26 s on 16 vCPUs (AMD EPYC).", "r²SCAN+U+rVV10 single point (18 atoms, 256 k-points, spin-polarised): 39 s on 16 vCPUs (AMD EPYC).", "Together these used 17 vCPU-minutes."]}}